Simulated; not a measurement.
{"formula": "Sr2ZnS3", "space_group": "Pnma", "property": "dielectric response", "method": {"name": "r²SCAN perturbation theory, at 0 K", "program": "dft", "known_error": "In our tests against measurements, in r²SCAN, electronic permittivities of main-group and closed-shell compounds were typically 4% too high (65 crystals), and static ones under 20 were 4% off (85, mostly measured at room temperature)."}, "notes": ["The indices and the reflectance, at normal incidence, hold well below the gap and above the vibrations, and the polarisability is by Clausius and Mossotti's relation. A single permittivity is a mean over directions, and the single index and the reflectance follow from the mean electronic permittivity. The principal indices are listed lowest first, and the birefringence is their spread.", "Tensors have x along a and y in the plane of a and b, and a Born tensor is that of the atom at its site's listed position, with a row for each direction of the field. An element's sites are numbered in the structure's order.", "The listed frequencies are harmonic, at Γ and transverse, with each degenerate set given once. Stability away from Γ wasn't calculated.", "The remaining notes are on the crystal's structure and ground state.", "The gap in r²SCAN is typically 20 to 30% too narrow, by our tests."], "caution": "Some of these results are doubtful; see the notes after them.", "values": {"static_permittivity": 11.9, "electronic_permittivity": 4.86, "ionic_permittivity": 7.05, "refractive_index": 2.2, "principal_refractive_indices": [2.19, 2.194, 2.228], "birefringence": 0.038, "reflectance_below_the_gap": 0.141, "electronic_polarisability_Å3_per_formula_unit": 19.1, "static_permittivity_tensor": [[12.2, 0, 0], [0, 11.5, 0], [0, 0, 12.1]], "electronic_permittivity_tensor": [[4.79, 0, 0], [0, 4.96, 0], [0, 0, 4.81]], "born_charges_e": [{"site": "Sr1", "mean": 2.4, "tensor": [[2.43, 0, -0.37], [0, 2.62, 0], [-0.47, 0, 2.14]]}, {"site": "Sr2", "mean": 2.59, "tensor": [[2.68, 0, -0.04], [0, 2.23, 0], [-0.08, 0, 2.87]]}, {"site": "Zn", "mean": 1.85, "tensor": [[1.63, 0, -0.03], [0, 2.2, 0], [-0.07, 0, 1.73]]}, {"site": "S1", "mean": -2.3, "tensor": [[-2.08, 0, -0.17], [0, -2.94, 0], [-0.12, 0, -1.9]]}, {"site": "S2", "mean": -2.28, "tensor": [[-2.19, 0, 0.02], [0, -2.08, 0], [-0.05, 0, -2.55]]}, {"site": "S3", "mean": -2.26, "tensor": [[-2.47, 0, 0.09], [0, -2.03, 0], [0.1, 0, -2.29]]}], "infrared_active_frequencies_cm-1": [60, 81, 85, 91, 98, 108, 115, 117, 127, 130, 131, 141, 167, 167, 180, 191, 202, 206, 241, 245, 250, 254, 258, 277, 291, 309, 312], "permittivity_that_each_adds": [0.02, 0.0, 0.05, 0.01, 0.09, 0.01, 0.39, 0.03, 1.05, 0.28, 0.01, 0.48, 0.01, 0.18, 0.13, 1.69, 0.97, 0.76, 0.34, 0.09, 0.08, 0.03, 0.16, 0.03, 0.07, 0.06, 0.03], "other_optical_frequencies_cm-1": [49, 51, 53, 77, 80, 81, 81, 85, 88, 95, 96, 100, 103, 107, 109, 109, 118, 126, 131, 142, 155, 172, 178, 178, 182, 184, 189, 193, 194, 208, 222, 226, 241, 248, 250, 250, 253, 268, 282, 316, 321, 330], "highest_polar_longitudinal_frequency_cm-1": 331}, "structure": {"cell": {"a": 8.481, "b": 4.072, "c": 16.438}, "sites": [["Sr", "4c", 0.0804, 0.25, 0.2149], ["Sr", "4c", 0.2424, 0.25, 0.9579], ["Zn", "4c", 0.128, 0.25, 0.6338], ["S", "4c", 0.0061, 0.25, 0.4006], ["S", "4c", 0.1812, 0.25, 0.7737], ["S", "4c", 0.3737, 0.25, 0.5719]], "relaxed_in": "r²SCAN", "starting_structure": "a calculated one from the Materials Project"}, "ground_state": {"method": "r²SCAN", "program": "dft", "energy_above_hull_meV_per_atom": 36, "magnetic_order": "none"}, "notes_on_the_results": {"notes": ["The k-mesh may be coarse for the vibrations. It wasn't refined further, since a small error in their forces would change the static permittivity by under 4%.", "Of the 7.05 that the ions add to the mean permittivity, 1.69 comes from the vibration at 191 cm⁻¹ (kinetic energy 75% S and 22% Sr), 1.05 from that at 127 cm⁻¹ (55% Sr, 23% Zn and 22% S) and 0.97 from that at 202 cm⁻¹ (79% S and 12% Sr). The lowest vibration that adds 0.1 or more is at 115 cm⁻¹ (43% Sr, 38% Zn and 20% S), and adds 0.39. The polar vibrations' mean frequency, weighted by what each adds and taken over inverse squares, is 164 cm⁻¹. That leaves out those under 98 cm⁻¹, which together add only 0.08.", "The lowest optical vibration's kinetic energy is 62% Sr, 22% S and 16% Zn, and the highest one's 78% S and 17% Zn.", "The structure's symmetry forbids piezoelectricity."]}, "run_times": {"this_property": ["r²SCAN DFPT Γ-point phonons, permittivity and Born charges with their ground state (24 atoms, 30 k-points, further k-points of its own for the field's response): 2.3 min on 16 vCPUs (AMD EPYC)."]}}